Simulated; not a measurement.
{"formula": "PrCo4B4", "space_group": "P4_2/n", "property": "magnetic moments under pressure", "method": {"name": "r²SCAN, from cells of slightly less and more volume with the shape and atoms relaxed, at 0 K", "program": "our DFT code", "known_error": "In our tests of r²SCAN on three strongly magnetic metals, the net moment's fall with pressure was within 12% of the measured one in two of them, but three times too small in YFe₂, and in 29 crystals whose d ln m/d ln V was 1 or more, another meta-GGA found no magnetic order in half, and typically differed by a factor of two in the rest; none of those tests used our PAW files with 4f in the core."}, "notes": ["The remaining notes are on the crystal's structure and ground state.", "Pr is calculated as trivalent, with its 4f electrons held in the core, so their moment and levels are left out. Its PAW file is pslibrary's, regenerated with an added f projector that was set by agreement with VASP.", "r²SCAN puts the magnetic metals Cr, Fe and Co too low in energy beside many of their compounds, so one that has been made can seem unstable, most of all where that element is among its competing phases."], "caution": "The crystal's structure or ground state is in some doubt; see the notes after the results.", "values": {"log_moment_slope_with_log_volume": 9.03, "hydrostatic_bulk_modulus_GPa": 198}, "structure": {"origin_choice": 2, "cell": {"a": 7.073, "c": 3.762}, "sites": [["Pr", "2a", 0.25, 0.25, 0.25], ["Co", "8g", 0.1086, 0.6364, 0.1458], ["B", "8g", 0.0461, 0.9122, 0.1481]], "relaxed_in": "r²SCAN", "starting_structure": "a calculated one from the Materials Project"}, "ground_state": {"method": "r²SCAN", "program": "our DFT code", "energy_above_hull_meV_per_atom": 4, "magnetic_order_without_4f_moments": "antiferromagnetic", "kind_of_order_is_decided_in_this_method": false}, "notes_on_the_results": {"notes": ["With 2% less and more volume (steps of 0.02 in ln V), and the shape and atoms relaxed, in the same magnetic order, the pressure changes by +4.12 and −3.81 GPa, which is a bulk modulus of 198 GPa. Each 1% of volume changes a by 0.38% and c by 0.24%.", "The integral of the spin density's size, which is 0.28 μB per atom, changes by −20.03% when squeezed and by +16.11% when stretched, so d ln m/d ln V is 9.03.", "The remaining notes are on the crystal's structure and ground state.", "The magnetic order is undecided, since a last start reached a state below the one that is given, and no other orders were tried there. DFT often gives a metal weak moments, outside its 4f shells, that the real one lacks, so this one's may not be real.", "Relaxed from the opposed order's symmetrised structure and larger moments, the crystal reaches a state with parallel spins that lies 11.8 meV per Co below the state that is given."]}, "run_times": {"this_property": ["Our DFT code, r²SCAN relaxation in a fixed cell, 7 runs (36 atoms, 256 k-points, spin-polarised): from 1.8 min (2 steps) to 8.8 min (4 steps) on 16 vCPUs, summing to 36 min."]}}